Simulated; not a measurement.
{"formula": "Sc3AgZn8", "space_group": "R3m", "property": "orbital make-up of the electronic states", "method": {"name": "r²SCAN, with Löwdin's projections of the states", "program": "our DFT code", "known_error": "In our tests on 61 crystals, our DFT code and VASP agreed within 0.05 eV on a centre and 1 point on a share nine times in ten, but another choice of orbitals often changes a share by 10 to 60% of itself, and typically moves a centre by 0.1 eV, or by 0.3 for an early metal's d and 0.7 for a metal's p."}, "notes": ["Our DFT code projects the states on free atoms' orbitals, made orthogonal by Löwdin's method, and our own script averages over energy, so counts and shares are approximate.", "A shell's centre is the mean energy of the middle 80% of its filled states, over all its element's atoms, and its marks are the means around their 10% and 90% points. Its count includes its share of the bonds, so a formally empty shell has one too.", "In our tests against measurement (in arXiv:1505.05245 and arXiv:2007.11150), r²SCAN put the d states of Zn and Cd 1.6 to 3.2 eV too high.", "Energies are from the Fermi level, and states are counted down to −12 eV, or −17 for Sc 3d and Zn 3d. A shell may have gaps between its marks, so its centre is a mean and needn't be a level. Weight in a distant band can pull a mark far out, and the centre too.", "Densities of states are of both spins, and are converged to about 5%, except beside narrow peaks and in dips. Those at the Fermi level are averaged over about 0.1 eV, so beside a steep edge they take in its tail.", "The rest of the states lies in shells that aren't named, such as most elements' outer s, or in no orbital, as between the atoms. Most metals' empty p shells aren't projected on, so their neighbours' counts and shares take in part of that weight.", "The d shell of Sc is wide enough to take in part of the neighbours' states, so its weight in the filled states and at the Fermi level can be too high."], "values": {"filled_shells": {"Sc 3d": {"electrons_per_atom": 2.2, "centre_eV": -1.65, "lower_mark_eV": -5.7, "upper_mark_eV": -0.2}, "Ag 4d": {"electrons_per_atom": 9.8, "centre_eV": -5.22, "lower_mark_eV": -6.0, "upper_mark_eV": -4.6}, "Zn 3d": {"electrons_per_atom": 10.0, "centre_eV": -7.68, "lower_mark_eV": -8.3, "upper_mark_eV": -7.1}}, "states_at_the_fermi_level_per_eV_per_atom": 0.47, "mean_states_per_eV_per_atom_in_ranges_from_the_fermi_level": {"−1.5 to 0 eV": 0.44, "−0.3 to 0 eV": 0.45, "0 to 0.3 eV": 0.55, "0 to 1.5 eV": 0.64}, "shares_at_the_fermi_level_percent": {"Sc 3d": 60, "Zn 3d": 2, "Ag 4d": 1, "the rest": 37}, "states_at_the_fermi_level_per_eV_per_atom_of_its_element": {"Sc 3d": 1.14, "Ag 4d": 0.05, "Zn 3d": 0.012}}, "structure": {"cell": {"a": 5.139, "c": 25.374}, "sites": [["Sc", "3a", 0, 0, 0], ["Sc", "3a", 0, 0, 0.1252], ["Sc", "3a", 0, 0, 0.5049], ["Ag", "3a", 0, 0, 0.6267], ["Zn", "3a", 0, 0, 0.3136], ["Zn", "3a", 0, 0, 0.8148], ["Zn", "9b", 0.1658, 0.8342, 0.3976], ["Zn", "9b", 0.1664, 0.8336, 0.8972]], "relaxed_in": "r²SCAN", "starting_structure": "a calculated one from the Alexandria database"}, "ground_state": {"method": "r²SCAN", "program": "our DFT code", "energy_above_hull_meV_per_atom": 25, "magnetic_order": "none"}, "notes_on_the_results": {"notes": ["Within 1.5 eV of the Fermi level the density of states, per eV and atom and averaged over about 0.1 eV, is highest (0.85) at +1.30 eV. Within 1.5 eV of the Fermi level it is lowest (0.41) at −0.50 eV."]}, "run_times": {"this_property": ["Our DFT code, r²SCAN single point with density of states (12 atoms, 8×8×8 k-mesh, 15×15×15 k-mesh for the density of states): 55 s on 16 vCPUs (AMD EPYC)."]}}